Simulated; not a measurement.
{"formula": "MnCoSb", "space_group": "F-43m", "property": "magnetocrystalline anisotropy and orbital moments", "method": {"name": "r²SCAN with spin–orbit coupling, by second variation with a local stand-in for r²SCAN's exchange–correlation kernel in the spins' response", "program": "dft", "known_error": "We haven't tested its orbital moments against measurements."}, "notes": ["Orbital moments are means over a site's atoms, within atomic spheres, in second variation, and positive where parallel to the atom's spin.", "The finest k-mesh has 729 points, with 41 empty bands and a smearing of 0.1 eV.", "The remaining notes are on the crystal's structure and ground state.", "r²SCAN puts the magnetic metals Cr, Fe and Co too low in energy beside many of their compounds, so one that has been made can seem unstable, most of all where that element is among its competing phases.", "r²SCAN can give a metal moments that are too large, or that the real one lacks, and can choose the wrong order.", "r²SCAN's large moments on Mn made several metals' volumes over 5% too large in our tests."], "values": {"anisotropy_constant_MJ_per_m3": null, "spin_magnetisation_T": 0.72, "orbital_moments_μB": {"spins along a": {"Mn": 0.02, "Co": 0.074}}}, "measured": ["Measured: saturation moment per atom 1.4 μB (C1b)."], "structure": {"cell": {"a": 5.845}, "sites": [["Mn", "4a", 0, 0, 0], ["Co", "4c", 0.25, 0.25, 0.25], ["Sb", "4b", 0.5, 0.5, 0.5]], "relaxed_in": "r²SCAN", "starting_structure": "a calculated one from the Materials Project"}, "ground_state": {"method": "r²SCAN", "program": "dft", "energy_above_hull_meV_per_atom": 48, "magnetic_order": "ferrimagnetic"}, "notes_on_the_results": {"notes": ["In the calculated order, spins are opposed in all of the Co–Mn pairs at 2.53 Å. The real crystal's pattern can be another.", "Spin–orbit coupling is added to the collinear state by second variation. In r²SCAN the spin moments within atomic spheres are Mn 3.68, Co −0.54, Sb −0.05 μB.", "The crystal and its order are cubic, so to second order in the coupling no direction is favoured. The fourth-order constant that is left isn't calculated. In a metal it is usually some hundredths of a MJ/m³, but can be much more where an atom has a large orbital moment.", "The remaining notes are on the crystal's structure and ground state.", "The crystal lies 48 meV per atom above another structure of this formula, one from the Materials Project in space group Fm-3m."]}, "run_times": {"this_property": ["r²SCAN single point with force-theorem magnetic anisotropy (3 atoms, 9×9×9 k-mesh, spin-polarised): 17 s on 4 vCPUs (AMD EPYC)."]}}